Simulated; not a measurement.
{"material": "amorphous SiO₂/largely crystalline HfO₂ with an oxide layer of 75% Ta and 25% Lu", "family": "dipole layers between amorphous silica and largely crystalline hafnia", "design": {"dopant": "Lu", "codopant": "Ta", "share": 75}, "added_cations_1e14_per_cm2": {"Lu": 1.81, "Ta": 5.44}, "method": "Learned potentials made this structure. NEP89 quenched the two films, and PET-MAD relaxed them, and then, with every mass set to 25 u, melted the middle of the stack at 5000 K, held it at 3200 K for 4.5 ps, cooled it to 1400 K in 9 ps and then to 100 K, and relaxed it. r²SCAN at 500 eV (PAW, Γ point, dipole correction) then relaxed it for up to 12 steps, towards 0.12 eV/Å. Atoms tagged 0 stayed where the potentials put them, and those tagged 2 moved as one body. The undoped stacks' and crystalline oxides' values were calculated beforehand in the DFT code, with the same PAW files. A threshold shift is the vacuum step of a blank, which is the same stack with a layer of HfO₂, less this stack's.", "check_against_measurements": "This method missed its check: for six elements, differences between mean shifts were 0.32 V off, where 0.25 was allowed and predicting no change gives 0.44. That supports a large change's direction, and not its size. The other quantities are unchecked. No measured shift was compared for Lu.", "limits": "There is no silicon channel, gate metal or fixed charge, and the layer was put at the interface by hand. The potentials have no explicit long-range electrostatics. PET-MAD's energies favour large dipoles more than r²SCAN's do, so it probably exaggerates differences between layers. The slab's free faces can set its gap. The melt's height is fixed by an assumed volume for each oxide, which the added thickness mostly repeats.", "note": "This is one small glass. Its step scatters from glass to glass by 0.6 to 1.2 V, depending on the layer, so only the mean of many is a prediction. A state's shares are as the DFT code divides it among the atoms, and another division would give other shares.", "zero_of_the_shifts": "The blank only adds HfO₂ to HfO₂, which should shift nothing, yet its vacuum step lies 0.26 ± 0.05 V from that of the stack with no layer, for an unknown cause. So the zero of these shifts is unsure by about that much, and those from the blank were mostly more negative than the measured ones.", "threshold_shift_of_all_cells_V": {"mean": 0.035, "standard_error": 0.078, "cells": 127, "mean_from_the_stack_with_no_layer": 0.296}, "r2SCAN": {"vacuum_step_hafnia_less_silica_eV": -0.874, "slab_gap_eV": 3.586, "highest_filled_state_shares": {"O": 0.92, "Si": 0.0, "Hf": 0.05, "Lu": 0.03, "Ta": 0.01}, "lowest_empty_state_shares": {"O": 0.32, "Si": 0.01, "Hf": 0.05, "Lu": 0.0, "Ta": 0.62}, "threshold_shift_V": -0.142, "largest_force_left_eV_per_angstrom": 0.081, "dopants": {"Lu": {"effective_coordination_number": 5.5, "oxygen_bond_angstrom": 2.22, "share_of_its_oxygens_on_Si": 0.3, "share_of_its_oxygens_on_Hf": 0.4}, "Ta": {"effective_coordination_number": 4.89, "oxygen_bond_angstrom": 1.932, "share_of_its_oxygens_on_Si": 0.38, "share_of_its_oxygens_on_Hf": 0.42}}, "Si_O_Si_bridges": 41, "oxygens_on_one_Si": 14, "O_O_bonds": 0}, "structure_from_the_learned_potentials": {"cell_angstrom": [10.5, 10.5, 30.0], "elements": "O Si O O O Si Si Si Si O O Si O O O O Si O O O O O O Si O Si O O O O O Si O O O O Si O O Si O O Si O Si Si O O O Si Si Si Si O Si Si O Si O O O Si Si O O O O O O O O O O Hf O O O Hf Hf Hf O O O Hf O O O O Hf Hf Hf Hf O Hf Hf O O O O O Hf Hf O O O Hf Hf Hf O O O O O O O Hf O O O O O O O Hf O O Hf Hf Hf O O Hf O O O O Hf O O O O O O Hf O O O Lu Ta O O O O Ta O O O Ta Ta O O O O O Lu Ta O O Ta O", "tags": "10011101111111000001100011010111011110101011100001010001110100000111000122221112212121111111212211222121222122221112111221121212211122112211221211111111111111111111111111", "positions_angstrom": [[4.985, 1.508, 11.041], [4.524, 10.298, 6.07], [1.972, 4.996, 6.616], [3.125, 0.06, 9.897], [2.317, 5.162, 11.162], [2.695, 1.332, 14.003], [3.104, 3.962, 7.186], [8.034, 6.756, 11.223], [6.282, 9.227, 11.335], [0.919, 8.41, 10.536], [8.128, 6.512, 12.781], [10.471, 0.025, 17.092], [2.898, 0.879, 12.45], [7.162, 3.07, 10.717], [4.598, 0.019, 7.708], [3.506, 0.895, 5.406], [0.924, 6.164, 7.081], [7.426, 4.479, 6.463], [9.435, 8.549, 8.78], [1.114, 4.511, 13.671], [7.355, 8.152, 10.835], [1.912, 10.171, 7.011], [0.801, 6.593, 8.65], [9.848, 1.529, 6.414], [10.301, 6.616, 17.497], [5.516, 2.617, 14.624], [3.828, 8.836, 5.845], [7.197, 10.482, 11.841], [4.62, 3.964, 6.519], [10.481, 4.091, 11.575], [4.695, 4.068, 11.07], [10.423, 7.564, 9.564], [3.237, 8.404, 8.364], [5.291, 4.116, 17.484], [5.461, 8.789, 12.671], [3.91, 2.34, 14.427], [3.375, 1.246, 10.946], [7.57, 10.186, 7.663], [6.137, 2.826, 13.075], [2.565, 8.672, 6.89], [9.57, 9.204, 12.151], [9.697, 3.078, 6.82], [5.742, 2.862, 11.493], [1.406, 9.025, 13.211], [0.478, 8.353, 12.101], [2.15, 1.126, 6.289], [9.974, 0.565, 7.727], [9.91, 5.659, 6.697], [6.497, 2.114, 7.05], [3.25, 4.146, 10.272], [7.138, 0.727, 6.479], [8.81, 0.054, 11.612], [8.919, 4.444, 7.168], [8.658, 4.427, 8.787], [4.135, 9.626, 8.992], [7.319, 4.332, 9.691], [5.328, 9.302, 10.022], [1.047, 5.233, 12.2], [6.092, 4.233, 8.665], [0.555, 6.749, 12.469], [2.488, 2.455, 7.185], [8.942, 10.105, 8.545], [6.124, 3.7, 7.122], [1.508, 7.546, 6.407], [8.492, 1.073, 5.634], [7.08, 5.631, 10.577], [8.929, 0.254, 10.013], [9.45, 6.646, 10.456], [3.309, 4.565, 8.651], [6.03, 0.002, 5.534], [0.724, 1.404, 5.557], [2.654, 2.621, 10.43], [3.581, 2.758, 22.776], [5.331, 3.875, 23.057], [0.084, 5.285, 22.575], [5.324, 5.246, 24.526], [5.444, 9.22, 20.929], [5.284, 2.787, 19.029], [5.244, 8.069, 19.2], [7.084, 1.292, 24.166], [7.082, 0.035, 22.585], [1.449, 6.174, 19.597], [1.83, 10.496, 24.538], [8.649, 2.557, 18.333], [7.079, 8.009, 22.767], [5.277, 1.256, 20.418], [5.14, 9.627, 16.478], [8.865, 1.215, 19.973], [1.841, 2.778, 18.365], [3.386, 0.228, 20.49], [0.014, 10.431, 20.396], [1.964, 6.557, 17.608], [3.57, 5.286, 22.575], [0.188, 4.895, 20.443], [8.835, 3.874, 23.06], [8.828, 5.248, 24.527], [8.789, 9.392, 20.946], [3.659, 6.786, 18.835], [8.837, 10.496, 24.536], [5.332, 10.496, 24.54], [5.329, 9.126, 23.067], [7.075, 5.237, 20.461], [3.578, 0.034, 22.583], [3.79, 9.548, 18.929], [0.084, 2.759, 22.778], [3.575, 6.537, 24.16], [1.832, 3.876, 23.063], [3.553, 5.384, 20.381], [0.083, 0.036, 22.579], [0.078, 8.01, 22.77], [5.335, 2.439, 24.586], [1.824, 7.689, 24.59], [5.285, 4.054, 20.833], [2.31, 8.62, 17.004], [7.191, 3.727, 19.118], [3.583, 1.289, 24.166], [8.235, 8.738, 16.936], [8.819, 4.338, 21.034], [8.23, 6.481, 19.337], [1.834, 2.438, 24.594], [5.329, 7.686, 24.588], [8.958, 0.745, 17.009], [6.009, 6.823, 14.858], [7.076, 6.539, 24.156], [1.21, 1.139, 17.207], [7.074, 5.285, 22.571], [3.363, 10.386, 17.092], [8.83, 9.127, 23.063], [0.084, 1.288, 24.167], [7.011, 9.673, 14.952], [3.58, 6.079, 16.355], [7.1, 0.088, 20.355], [7.086, 2.76, 22.773], [8.825, 7.689, 24.587], [0.026, 3.322, 19.19], [1.183, 6.864, 15.404], [1.827, 9.127, 23.064], [3.577, 8.009, 22.776], [1.807, 9.441, 20.978], [6.255, 1.566, 15.573], [1.828, 5.247, 24.537], [8.833, 2.439, 24.593], [6.692, 9.517, 18.656], [0.077, 6.541, 24.16], [0.027, 9.765, 18.523], [6.771, 1.437, 18.137], [1.883, 4.126, 21.053], [7.492, 5.163, 14.132], [5.294, 5.604, 16.462], [8.297, 5.869, 15.955], [2.754, 0.141, 15.105], [9.452, 1.377, 12.322], [0.229, 9.638, 15.763], [7.062, 10.42, 16.769], [5.726, 4.23, 15.013], [3.427, 3.827, 19.143], [6.234, 6.859, 17.628], [1.717, 8.581, 15.061], [5.479, 8.584, 14.559], [3.723, 1.615, 18.045], [9.106, 3.72, 14.134], [1.761, 1.321, 19.991], [1.188, 1.954, 14.03], [3.633, 8.308, 14.664], [10.468, 4.893, 15.787], [10.34, 2.901, 13.059], [9.329, 3.508, 16.839], [5.455, 6.536, 20.498], [8.465, 6.998, 17.494], [1.579, 4.49, 17.189]]}, "structure_after_r2SCAN": {"cell_angstrom": [10.5, 10.5, 30.0], "elements": "O Si O O O Si Si Si Si O O Si O O O O Si O O O O O O Si O Si O O O O O Si O O O O Si O O Si O O Si O Si Si O O O Si Si Si Si O Si Si O Si O O O Si Si O O O O O O O O O O Hf O O O Hf Hf Hf O O O Hf O O O O Hf Hf Hf Hf O Hf Hf O O O O O Hf Hf O O O Hf Hf Hf O O O O O O O Hf O O O O O O O Hf O O Hf Hf Hf O O Hf O O O O Hf O O O O O O Hf O O O Lu Ta O O O O Ta O O O Ta Ta O O O O O Lu Ta O O Ta O", "tags": "10011101111111000001100011010111011110101011100001010001110100000111000122221112212121111111212211222121222122221112111221121212211122112211221211111111111111111111111111", "positions_angstrom": [[4.889, 1.441, 11.176], [4.524, 10.298, 6.07], [1.972, 4.996, 6.616], [3.107, 0.035, 9.879], [2.304, 5.112, 11.154], [2.575, 1.297, 13.941], [3.104, 3.962, 7.186], [8.051, 6.662, 11.294], [6.221, 9.141, 11.334], [0.909, 8.398, 10.52], [8.235, 6.486, 12.855], [10.348, -0.024, 17.025], [2.657, 0.843, 12.378], [7.089, 2.87, 10.586], [4.598, 0.019, 7.708], [3.506, 0.895, 5.406], [0.924, 6.164, 7.081], [7.426, 4.479, 6.463], [9.435, 8.549, 8.78], [1.048, 4.471, 13.63], [7.19, 7.948, 10.895], [1.912, 10.171, 7.011], [0.801, 6.593, 8.65], [9.848, 1.529, 6.414], [10.115, 6.585, 17.412], [5.42, 2.585, 14.53], [3.828, 8.836, 5.845], [7.168, 10.371, 11.819], [4.62, 3.964, 6.519], [10.43, 4.057, 11.533], [4.688, 4.019, 11.014], [10.407, 7.553, 9.56], [3.237, 8.404, 8.364], [5.32, 4.272, 17.579], [5.295, 8.8, 12.623], [3.84, 2.29, 14.227], [3.288, 1.216, 10.944], [7.57, 10.186, 7.663], [6.145, 2.913, 13.026], [2.565, 8.672, 6.89], [9.513, 9.134, 12.092], [9.697, 3.078, 6.82], [5.706, 2.802, 11.454], [1.335, 9.011, 13.187], [0.444, 8.316, 12.073], [2.15, 1.126, 6.289], [9.974, 0.565, 7.727], [9.91, 5.659, 6.697], [6.497, 2.114, 7.05], [3.232, 4.114, 10.252], [7.138, 0.727, 6.479], [8.772, 0.005, 11.599], [8.919, 4.444, 7.168], [8.658, 4.427, 8.787], [4.135, 9.626, 8.992], [7.329, 4.224, 9.698], [5.353, 9.297, 9.974], [1.01, 5.183, 12.162], [6.092, 4.233, 8.665], [0.556, 6.711, 12.408], [2.488, 2.455, 7.185], [8.942, 10.105, 8.545], [6.124, 3.7, 7.122], [1.508, 7.546, 6.407], [8.492, 1.073, 5.634], [7.191, 5.378, 10.794], [8.907, 0.25, 10.009], [9.41, 6.637, 10.43], [3.309, 4.565, 8.651], [6.03, 0.002, 5.534], [0.724, 1.404, 5.557], [2.634, 2.594, 10.368], [3.446, 2.713, 22.732], [5.196, 3.83, 23.014], [-0.051, 5.24, 22.532], [5.19, 5.201, 24.483], [5.283, 9.171, 20.882], [5.14, 2.738, 18.934], [5.091, 8.025, 19.139], [6.949, 1.247, 24.123], [6.947, -0.01, 22.541], [1.243, 6.099, 19.524], [1.695, 10.451, 24.495], [8.518, 2.476, 18.278], [6.944, 7.964, 22.724], [5.142, 1.207, 20.314], [5.02, 9.618, 16.393], [8.722, 1.12, 19.916], [1.718, 2.731, 18.276], [3.268, 0.148, 20.462], [-0.125, 10.344, 20.341], [1.806, 6.517, 17.572], [3.434, 5.241, 22.532], [0.065, 4.788, 20.395], [8.7, 3.829, 23.017], [8.693, 5.204, 24.484], [8.664, 9.314, 20.898], [3.457, 6.791, 18.836], [8.702, 10.451, 24.493], [5.197, 10.452, 24.497], [5.194, 9.082, 23.024], [6.921, 5.137, 20.412], [3.443, -0.011, 22.54], [3.682, 9.548, 18.849], [-0.051, 2.714, 22.734], [3.44, 6.492, 24.117], [1.697, 3.831, 23.02], [3.426, 5.322, 20.332], [-0.052, -0.008, 22.536], [-0.058, 7.966, 22.727], [5.2, 2.394, 24.543], [1.689, 7.644, 24.547], [5.121, 4.006, 20.785], [2.183, 8.574, 16.952], [7.076, 3.539, 19.193], [3.448, 1.244, 24.123], [8.107, 8.722, 16.889], [8.694, 4.318, 20.992], [7.953, 6.376, 19.179], [1.699, 2.394, 24.55], [5.194, 7.642, 24.545], [8.849, 0.711, 16.939], [5.845, 6.752, 14.686], [6.941, 6.494, 24.113], [1.082, 1.087, 17.136], [6.939, 5.24, 22.528], [3.236, 10.366, 17.03], [8.694, 9.082, 23.02], [-0.052, 1.243, 24.124], [6.903, 9.59, 14.878], [3.429, 6.004, 16.345], [6.968, 0.024, 20.325], [6.95, 2.715, 22.73], [8.69, 7.644, 24.544], [-0.095, 3.21, 19.145], [1.037, 6.805, 15.349], [1.692, 9.082, 23.02], [3.442, 7.965, 22.733], [1.675, 9.382, 20.929], [6.164, 1.512, 15.429], [1.693, 5.202, 24.494], [8.698, 2.394, 24.55], [6.554, 9.497, 18.614], [-0.058, 6.496, 24.117], [-0.101, 9.721, 18.46], [6.619, 1.404, 17.976], [1.774, 4.062, 21.0], [7.324, 5.075, 14.008], [5.168, 5.616, 16.378], [8.065, 5.806, 15.88], [2.673, 0.114, 15.036], [9.392, 1.328, 12.32], [0.103, 9.587, 15.699], [6.94, 10.366, 16.7], [5.555, 4.163, 15.013], [3.298, 3.792, 19.055], [6.022, 6.989, 17.458], [1.597, 8.515, 15.032], [5.347, 8.545, 14.507], [3.622, 1.65, 17.832], [9.016, 3.687, 14.094], [1.693, 1.251, 19.892], [1.092, 1.96, 14.06], [3.504, 8.237, 14.656], [10.294, 4.872, 15.739], [10.267, 2.874, 13.031], [9.151, 3.529, 16.839], [5.32, 6.467, 20.397], [8.281, 6.951, 17.39], [1.399, 4.449, 17.132]]}, "run_times": ["melt and quench of 2 cells with the learned potential PET-MAD, 64 runs (170 atoms): 3,289 to 6,056 s each on 4 vCPUs (AMD EPYC, Intel Xeon).", "r²SCAN relaxation, 127 runs (170 atoms): 133 to 1,243 s each on 16 vCPUs (AMD EPYC, Intel Xeon).", "HSE06 single point, 4 runs (170 atoms): 658 to 1,104 s each on 16 vCPUs (AMD EPYC, Intel Xeon)."]}